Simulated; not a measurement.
{"formula": "Ba2H3Br", "space_group": "P-3m1", "property": "relaxed structure and formation energy", "method": {"name": "r²SCAN", "program": "dft", "known_error": "On compounds other than oxides and halides in our tests, it missed measured formation enthalpies by 0.06 eV per atom and volumes by 1.6% on average. Its competing phases and elements may have used one too. Put on one zero, their energies agreed within 0.13 meV per atom in nine of ten, but about one magnetic run in fifty ended in another state."}, "notes": ["A learned potential took the relaxation's first steps, and DFT finished it. No distortion of lower symmetry was looked for, except any that an order of spins or orbitals brings, so the crystal may be unstable against one.", "The hull is built from a list of measured and predicted phases of these elements, in the same method. Most of those were relaxed by a learned potential and then loosely by DFT, which in a few left the potential's cell as it was.", "The formation energy leaves out zero-point energy, which matters with so much hydrogen.", "A label such as H1 counts that element's sites, in the structure's order.", "The formation energy is relative to bcc Ba, H₂ molecules and solid Br₂.", "Our list of phases has no other structure of this formula, so none was compared.", "The gap in r²SCAN is typically 20 to 30% too narrow, by our tests."], "values": {"formation_energy_eV_per_atom": -1.163, "energy_above_hull_meV_per_atom": 0, "cohesive_energy_eV_per_atom": 3.23, "band_gap_eV": 2.65, "gap_is_direct": false, "least_direct_gap_eV": 3.06, "density_g_per_cm3": 4.53, "volume_Å3_per_atom": 21.86, "magnetic_order": "none", "dimensions_of_bonding": 3, "is_polar": false, "nearest_neighbours_Å": {"Ba–H": 2.6, "H–H": 2.82, "Ba–Br": 3.46}, "neighbours": {"Ba": "7 H (3 at 2.60, 1 at 2.66 and 3 at 2.98 Å) and 3 Br at 3.46 Å", "H1": "6 H at 2.82 Å and 6 Ba at 2.98 Å", "H2": "4 Ba (3 at 2.60 and 1 at 2.66 Å)", "Br": "6 Ba at 3.46 Å"}, "shortest_distances_of_other_pairs_Å": {"Ba–Ba": 3.95}, "lowest_mixture_of_other_formulas": [{"formula": "Ba7H12Br2", "space_group": "P-6", "share_of_atoms": 0.7, "formation_energy_eV_per_atom": -0.942, "structure_is_by_analogy": true}, {"formula": "BaHBr", "space_group": "P4/nmm", "share_of_atoms": 0.3, "formation_energy_eV_per_atom": -1.671, "structure_is_from": "the Materials Project"}], "energy_above_that_mixture_meV_per_atom": -2}, "measured": ["Measured at an unlisted temperature: a = 4.449 Å and c = 7.545 Å (Zeitschrift für Naturforschung B 62, 23, 2007; COD 7222777). The relaxed volume is 1.4% larger. In the measured cell, the relaxed fractional coordinates put every atom within 0.05 Å of its measured place.", "Measured: volume 21.56 Å³/atom (diffraction)."], "structure": {"cell": {"a": 4.457, "c": 7.623}, "sites": [["Ba", "2d", "1/3", "2/3", 0.1967], ["H", "1a", 0, 0, 0], ["H", "2d", "1/3", "2/3", 0.8481], ["Br", "1b", 0, 0, 0.5]], "relaxed_in": "r²SCAN", "before_relaxation": {"source": "a measured one from the Crystallography Open Database", "space_group": "P-3m1", "cell": {"a": 4.449, "c": 7.545}, "sites": [["Ba", "2d", "1/3", "2/3", 0.1994], ["H", "1a", 0, 0, 0], ["H", "2d", "1/3", "2/3", 0.8545], ["Br", "1b", 0, 0, 0.5]]}}, "notes_on_the_results": {"notes": ["Through its 7 H and 3 Br, Ba shares faces with 9 Ba, edges with 3 Ba, and corners with 6 Ba.", "The relaxed crystal is itself among the listed phases, and the Materials Project or the COD lists a sample in its space group.", "No moments survive from a start with parallel spins.", "The band gap is indirect, from A to L. The least direct gap lies at A."]}, "run_times": {"relaxation_and_ground_state": ["r²SCAN single point (6 atoms, 75 k-points, spin-polarised): 6 s on 4 vCPUs (AMD EPYC).", "r²SCAN relaxation, 2 runs (6 atoms): 7 s (75 k-points, 5 steps) and 8 s (375 k-points, 2 steps) on 4 vCPUs (AMD EPYC).", "r²SCAN single point with band energies, 3 runs (6 atoms, 75 k-points): from 5 s (bands at 19 k-points) to 8 s (bands at 70 k-points) on 4 vCPUs (AMD EPYC), summing to 19 s.", "Together these used 2.7 vCPU-minutes."]}}